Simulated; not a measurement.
{"formula": "CaTaIr", "space_group": "P4/nmm", "property": "orbital make-up of the electronic states", "method": {"name": "r²SCAN, with Löwdin's projections of the states", "program": "our DFT code", "known_error": "In our tests on 61 crystals, our DFT code and VASP agreed within 0.05 eV on a centre and 1 point on a share nine times in ten, but another choice of orbitals often changes a share by 10 to 60% of itself, and typically moves a centre by 0.1 eV, or by 0.3 for an early metal's d and 0.7 for a metal's p."}, "notes": ["Our DFT code projects the states on free atoms' orbitals, made orthogonal by Löwdin's method, and our own script averages over energy, so counts and shares are approximate.", "A shell's centre is the mean energy of the middle 80% of its filled states, over all its element's atoms, and its marks are the means around their 10% and 90% points. Its count includes its share of the bonds, so a formally empty shell has one too.", "Energies are from the Fermi level, and states are counted down to −12 eV, or −17 for Ta 5d. A shell may have gaps between its marks, so its centre is a mean and needn't be a level. Weight in a distant band can pull a mark far out, and the centre too.", "Densities of states are of both spins, and are converged to about 5%, except beside narrow peaks and in dips. Those at the Fermi level are averaged over about 0.1 eV, so beside a steep edge they take in its tail.", "The rest of the states lies in shells that aren't named, such as most elements' outer s, or in no orbital, as between the atoms. Most metals' empty p shells aren't projected on, so their neighbours' counts and shares take in part of that weight.", "The empty d shell of Ca is projected on for the shares, and not for the counts.", "The d shell of Ca is wide enough to take in part of the neighbours' states, so its weight at the Fermi level can be too high.", "These states are calculated without spin–orbit coupling, which would split Ir 5d and Ta 5d."], "values": {"filled_shells": {"Ta 5d": {"electrons_per_atom": 4.1, "centre_eV": -2.87, "lower_mark_eV": -4.7, "upper_mark_eV": -0.4}, "Ir 5d": {"electrons_per_atom": 8.0, "centre_eV": -3.42, "lower_mark_eV": -4.5, "upper_mark_eV": -2.1}}, "states_at_the_fermi_level_per_eV_per_atom": 0.6, "mean_states_per_eV_per_atom_in_ranges_from_the_fermi_level": {"−1.5 to 0 eV": 0.57, "−0.3 to 0 eV": 0.69, "0 to 0.3 eV": 0.59, "0 to 1.5 eV": 0.52}, "shares_at_the_fermi_level_percent": {"Ta 5d": 37, "Ca 3d": 20, "Ir 5d": 12, "the rest": 30}, "states_at_the_fermi_level_per_eV_per_atom_of_its_element": {"Ca 3d": 0.36, "Ta 5d": 0.68, "Ir 5d": 0.22}}, "structure": {"origin_choice": 2, "cell": {"a": 4.476, "c": 7.026}, "sites": [["Ca", "2c", 0.25, 0.25, 0.3629], ["Ta", "2a", 0.75, 0.25, 0], ["Ir", "2c", 0.25, 0.25, 0.8233]], "relaxed_in": "r²SCAN", "starting_structure": "a calculated one from the Alexandria database"}, "ground_state": {"method": "r²SCAN", "program": "our DFT code", "energy_above_hull_meV_per_atom": 13, "magnetic_order": "none"}, "notes_on_the_results": {"notes": ["Within 1.5 eV of the Fermi level the density of states, per eV and atom and averaged over about 0.1 eV, is highest (1.31) at the upper end of that range. Within 1.5 eV of the Fermi level it is lowest (0.21) at +1.20 eV."]}, "run_times": {"this_property": ["Our DFT code, r²SCAN single point with density of states, 2 runs (6 atoms, 320 k-points, 2,250-point k-mesh for the density of states): 33 to 35 s each on 4 vCPUs (AMD EPYC).", "Of these, the runs added for the analysis of the shells (methods run: r²SCAN) used 2.2 vCPU-minutes.", "Of these, the runs added for the analysis of the Fermi level (methods run: r²SCAN) used 2.3 vCPU-minutes.", "A calculation may also rest on runs that weren't added for it."]}}